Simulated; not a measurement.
{"formula": "CaAu", "space_group": "Cmcm", "property": "phonon spectrum", "method": {"name": "harmonic phonons by finite displacements in r²SCAN", "program": "The DFT code for the forces and phonopy 4.13 for the interpolation, with our own scripts for the force constants and sums", "known_error": "In our tests on crystals that r²SCAN makes metals without moments, the entropy at 298 K was typically 2% from the measured one and at worst 13% too low (13 crystals), the highest optical frequency at Γ, without any longitudinal shift, typically 4% and at worst 14% (14), and the zone's boundary wasn't tested."}, "notes": ["The force constants are from frozen waves at 12 distinct wavevectors, on a superlattice that is at least 12 Å across.", "The electrons are smeared by 0.15 eV, which weakens any anomaly that comes from the Fermi surface.", "The sums over the modes are given whether or not the crystal survives to each temperature, and leave out anharmonicity, thermal expansion and the electrons' part.", "The k-points can move a metal's low modes far: in our tests a denser mesh raised one by half in one metal, and made a large imaginary one real in another.", "An instability that the Fermi surface causes between the calculated wavevectors could be missed, as could a weak one to a uniform strain.", "The Debye temperature is that of a Debye spectrum with the same mean frequency, and can lie far from the usual one, which rests on the sound waves.", "The dispersion's lines are in the reciprocal axes of the conventional cell, and run from Γ up to the wave that doubles the primitive cell. A point with * is interpolated, which is least sure for the lowest branches, and can make a real mode imaginary.", "Wavevectors q are in the reciprocal axes of the conventional cell. After ≡ comes the shortest equivalent one.", "The values leave out spin–orbit coupling."], "structure": {"cell": {"a": 3.99, "b": 11.037, "c": 4.58}, "sites": [["Ca", "4c", 0, 0.14, 0.25], ["Au", "4c", 0, 0.4197, 0.25]], "relaxed_in": "r²SCAN", "starting_structure": "a calculated one from the Materials Project"}, "values": {"has_imaginary_modes": false, "highest_frequency_cm-1": 195, "optical_frequencies_at_gamma_cm-1": [61, 78, 79, 135, 139, 140, 152, 171, 192], "frequencies_at_zone_boundary_cm-1": {"q = (1, 0, 0) ≡ (0, 1, 0)": [36, 41, 54, 65, 68, 80, 127, 145, 154, 158, 162, 172], "q = (1/2, 1/2, 1/2)": [41, 41, 58, 58, 78, 78, 142, 142, 167, 167, 182, 182], "q = (1/2, 1/2, 0)": [46, 57, 62, 63, 73, 92, 139, 140, 162, 165, 187, 189], "q = (0, 0, 1/2)": [57, 57, 58, 58, 81, 81, 146, 146, 152, 152, 165, 165], "q = (1, 0, 1/2) ≡ (0, 1, 1/2)": [58, 58, 58, 58, 88, 88, 124, 124, 139, 139, 187, 187]}, "dispersion_cm-1": {"(ζ, 0, 0)": {"ζ = 0": [0, 0, 0, 61, 78, 79, 135, 139, 140, 152, 171, 192], "ζ = 1/4*": [29, 40, 48, 64, 77, 86, 136, 137, 155, 167, 172, 190], "ζ = 1/2": [51, 54, 57, 63, 79, 92, 139, 141, 164, 166, 179, 195], "ζ = 3/4*": [48, 48, 54, 66, 80, 83, 146, 152, 152, 156, 170, 184], "ζ = 1": [36, 41, 54, 65, 68, 80, 127, 145, 154, 158, 162, 172]}, "(0, ζ, 0)": {"ζ = 0": [0, 0, 0, 61, 78, 79, 135, 139, 140, 152, 171, 192], "ζ = 1/4*": [12, 14, 24, 61, 77, 79, 136, 138, 141, 153, 169, 191], "ζ = 1/2": [23, 26, 45, 59, 74, 80, 134, 139, 145, 153, 165, 186], "ζ = 3/4*": [32, 37, 56, 59, 70, 80, 129, 143, 154, 154, 161, 179], "ζ = 1": [36, 41, 54, 65, 68, 80, 127, 145, 154, 158, 162, 172]}, "(0, 0, ζ)": {"ζ = 0": [0, 0, 0, 61, 78, 79, 135, 139, 140, 152, 171, 192], "ζ = 1/8*": [18, 18, 28, 62, 78, 79, 136, 140, 141, 152, 169, 190], "ζ = 1/4*": [34, 35, 52, 62, 76, 81, 140, 141, 145, 152, 165, 185], "ζ = 3/8*": [47, 49, 61, 63, 76, 82, 142, 147, 150, 153, 160, 176], "ζ = 1/2": [57, 57, 58, 58, 81, 81, 146, 146, 152, 152, 165, 165]}}, "density_of_states": {"bin_width_cm-1": 10, "percent_of_modes": [0, 0, 1, 3, 8, 14, 7, 8, 9, 0, 0, 0, 1, 9, 9, 7, 8, 7, 9, 1]}, "mean_frequency_cm-1": 110, "mean_frequency_by_element_cm-1": {"Ca": 154, "Au": 66}, "debye_temperature_of_the_mean_frequency_K": 211, "widest_gap_cm-1": 30, "branch_groups": [{"branches": 6, "range_cm-1": [0, 92], "kinetic_energy_percent": {"Au": 95}}, {"branches": 6, "range_cm-1": [122, 195], "kinetic_energy_percent": {"Ca": 95}}], "zero_point_energy_meV_per_atom": 20.5, "vibrational_free_energy_meV_per_atom": {"50 K": 19, "100 K": 12, "200 K": -17, "298 K": -58, "600 K": -227, "1000 K": -511}, "vibrational_entropy_J_per_K_mol_atoms": {"50 K": 8.3, "100 K": 19.7, "200 K": 34.9, "298 K": 44.4, "600 K": 61.6, "1000 K": 74.3}, "isochoric_heat_capacity_J_per_K_mol_atoms": {"50 K": 12.5, "100 K": 19.9, "200 K": 23.4, "298 K": 24.2, "600 K": 24.8, "1000 K": 24.9}, "isochoric_specific_heat_at_298_K_J_per_g_K": 0.205, "mean_on_site_force_constant_N_per_m": {"Ca": 58, "Au": 58}, "rms_displacement_along_one_axis_at_298_K_Å": {"Ca": 0.111, "Au": 0.113}, "rms_displacement_along_one_axis_at_0_K_Å": {"Ca": 0.055, "Au": 0.038}, "rms_displacement_by_axis_at_298_K_Å": {"Ca": {"a": 0.111, "b": 0.108, "c": 0.115}, "Au": {"a": 0.125, "b": 0.111, "c": 0.103}}}, "ground_state": {"method": "r²SCAN", "program": "dft", "energy_above_hull_meV_per_atom": 0, "magnetic_order": "none"}, "notes_on_the_results": {"notes": ["The zone's boundary is listed only where a wave doubles the cell. The softest mode there has 91% of its kinetic energy on Au, and moves the atoms mostly along a. Au moves furthest."]}, "run_times": {"this_property": ["r²SCAN single point (4 atoms, 1,536 k-points): 23 s on 4 vCPUs (AMD EPYC).", "r²SCAN single point, 42 runs: from 19 s (4 atoms, 1,536 k-points) to 1.8 min (16 atoms, 384 k-points) on 16 vCPUs, summing to 42 min.", "phonopy, phonon spectrum and thermal properties from given force constants (4 atoms): 2 s on 4 vCPUs (AMD EPYC).", "phonopy, phonon density of states from given force constants (4 atoms): 2 s on 4 vCPUs (AMD EPYC).", "phonopy, phonon dispersion from given force constants (4 atoms): 1 s on 4 vCPUs (AMD EPYC).", "Together these used 11 vCPU-hours."]}}